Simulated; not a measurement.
{"formula": "ScHfSnC", "space_group": "P-6m2", "property": "relaxed structure and formation energy", "method": {"name": "r²SCAN", "program": "dft", "known_error": "On alloys and other crystals with few anions or none in our tests, it missed measured formation enthalpies by 0.05 eV per atom and volumes by 1.5% on average. Its competing phases and elements may have used any of our builds. Put on one zero, their energies agreed within 0.13 meV per atom in nine of ten, but about one magnetic run in fifty ended in another state."}, "notes": ["A learned potential took the relaxation's first steps, and DFT finished it. No distortion of lower symmetry was looked for, except any that an order of spins or orbitals brings, so the crystal may be unstable against one.", "The values with spin–orbit coupling rest on a further run, with no atom moved. All the others leave it out.", "The hull is built from a list of measured and predicted phases of these elements, in the same method. Most of those were relaxed by a learned potential and then loosely by DFT, which in a few left the potential's cell as it was.", "In our tests the cohesive energies of 22 transition metals missed by 0.4 eV per atom on average, and a compound carries its elements' errors in proportion.", "The states at the Fermi level are averaged over about 0.1 eV.", "A label such as Sn1 counts that element's sites, in the structure's order.", "Our list of phases has no other structure of this formula, so none was compared.", "r²SCAN puts grey tin, the reference for Sn, about 0.1 eV per atom too far below white tin, the metal (against the real difference in Mehl et al., arXiv:2010.07168). So a metal's formation energy can be about 0.1 eV too high for each Sn atom, as our fit to measured intermetallics also finds, with a wide scatter. That changes its energy above the hull only where elemental Sn is a competing phase."], "structure": {"cell": {"a": 3.352, "c": 14.566}, "sites": [["Sc", "2g", 0, 0, 0.3315], ["Hf", "2h", "1/3", "2/3", 0.1646], ["Sn", "1a", 0, 0, 0], ["Sn", "1d", "1/3", "2/3", 0.5], ["C", "2i", "2/3", "1/3", 0.244]], "relaxed_in": "r²SCAN", "before_relaxation": {"source": "a calculated one from the Open Quantum Materials Database", "space_group": "P-6m2", "cell": {"a": 3.356, "c": 14.676}, "sites": [["Sc", "2g", 0, 0, 0.331], ["Hf", "2h", "1/3", "2/3", 0.1652], ["Sn", "1a", 0, 0, 0], ["Sn", "1d", "1/3", "2/3", 0.5], ["C", "2i", "2/3", "1/3", 0.2443]]}}, "values": {"formation_energy_eV_per_atom": -0.836, "energy_above_hull_meV_per_atom": 54, "cohesive_energy_eV_per_atom": 6.15, "band_gap_eV": 0.0, "states_at_fermi_level_per_eV_per_atom": 0.29, "unenhanced_sommerfeld_coefficient_mJ_per_K2_per_mol_of_atoms": 0.69, "density_g_per_cm3": 8.3, "volume_Å3_per_atom": 17.72, "magnetic_order": "none", "formation_energy_with_spin_orbit_eV_per_atom": -0.836, "band_gap_with_spin_orbit_eV": 0.0, "states_at_fermi_level_with_spin_orbit_per_eV_per_atom": 0.29, "dimensions_of_bonding": 3, "is_polar": false, "nearest_neighbours_Å": {"Hf–C": 2.25, "Sc–C": 2.32, "Hf–Sn": 3.08, "Sc–Sn": 3.13}, "neighbours": {"Sc": "3 C at 2.32 Å, 3 Hf at 3.11 Å, 3 Sn at 3.13 Å and 6 Sc at 3.35 Å", "Hf": "3 C at 2.25 Å, 3 Sn at 3.08 Å, 3 Sc at 3.11 Å and 6 Hf at 3.35 Å", "Sn1": "6 Hf at 3.08 Å and 6 Sn at 3.35 Å [anticuboctahedron]", "Sn2": "6 Sc at 3.13 Å and 6 Sn at 3.35 Å [anticuboctahedron]", "C": "3 Hf at 2.25 Å and 3 Sc at 2.32 Å [CHf₃Sc₃ octahedron, angles 86 to 96°]"}, "lowest_mixture_of_other_formulas": [{"formula": "HfC", "space_group": "Fm-3m", "share_of_atoms": 0.5, "formation_energy_eV_per_atom": -1.086, "structure_is_from": "the Materials Project"}, {"formula": "ScSn", "space_group": "I4_1/amd", "share_of_atoms": 0.5, "formation_energy_eV_per_atom": -0.695, "structure_is_by_analogy": true}], "energy_above_that_mixture_meV_per_atom": 54}, "notes_on_the_results": {"notes": ["Through its 3 C, Sc shares edges with 3 Hf, and corners with 6 Sc (Sc–C–Sc 93°) and 3 Hf. Through its 3 C, Hf shares edges with 3 Sc, and corners with 3 Sc and 6 Hf (Hf–C–Hf 96°). That count leaves out Sn.", "The formation energy is relative to hcp Sc (ferromagnetic in r²SCAN, unlike the real metal; the moments lower that metal by about 40 meV per Sc atom), hcp Hf, grey Sn and graphite.", "No lower state came from starting with parallel or opposed spins."]}, "run_times": {"relaxation_and_ground_state": ["The learned potential PET-MAD, first guess at the structure, which DFT may not use (8 atoms): 13 s on 4 vCPUs (AMD EPYC).", "r²SCAN single point, 10 runs (8 atoms): from 9 s (363 k-points, light settings) to 23 s (363 k-points, spin-polarised, light settings) on 4 vCPUs (Intel Xeon), summing to 2.8 min.", "r²SCAN single point, 3 runs (16 atoms, spin-polarised, light settings): from 27 s (242 k-points) to 3.1 min (288 k-points) on 16 vCPUs (Intel Xeon), summing to 4.0 min.", "r²SCAN relaxation (8 atoms, 363 k-points, 6 steps): 27 s on 4 vCPUs (Intel Xeon).", "r²SCAN single point with band energies (8 atoms, 432 k-points, bands at 150 k-points): 35 s on 4 vCPUs (Intel Xeon).", "r²SCAN single point with density of states (8 atoms, 162 k-points, 1,296-point k-mesh for the density of states): 20 s on 4 vCPUs (Intel Xeon).", "r²SCAN+SOC single point with density of states (8 atoms, 162 k-points, 1,296-point k-mesh for the density of states): 26 s on 16 vCPUs (Intel Xeon).", "Together these used 89 vCPU-minutes."]}}